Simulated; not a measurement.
{"formula": "EuAgBi", "space_group": "P6_3/mmc", "property": "orbital make-up of the electronic states", "method": {"name": "r²SCAN+rVV10, with Löwdin's projections of the states", "program": "our DFT code", "known_error": "In our tests on 61 crystals, our DFT code and VASP agreed within 0.05 eV on a centre and 1 point on a share nine times in ten, but another choice of orbitals often changes a share by 10 to 60% of itself, and typically moves a centre by 0.1 eV, or by 0.3 for an early metal's d and 0.7 for a metal's p."}, "notes": ["Our DFT code projects the states on free atoms' orbitals, made orthogonal by Löwdin's method, and our own script averages over energy, so counts and shares are approximate.", "A shell's centre is the mean energy of the middle 80% of its filled states, over all its element's atoms, and its marks are the means around their 10% and 90% points. Its count includes its share of the bonds, so a formally empty shell has one too.", "Energies are from the Fermi level, and states are counted down to −12 eV, or −17 for Eu 5d, Bi 6s and Bi 6p. A shell may have gaps between its marks, so its centre is a mean and needn't be a level. Weight in a distant band can pull a mark far out, and the centre too.", "Densities of states are of both spins, and are converged to about 5%, except beside narrow peaks and in dips. Those at the Fermi level are averaged over about 0.1 eV, so beside a steep edge they take in its tail.", "The rest of the states lies in shells that aren't named, such as most elements' outer s, or in no orbital, as between the atoms. Most metals' empty p shells aren't projected on, so their neighbours' counts and shares take in part of that weight.", "The d shell of Eu is wide enough to take in part of the neighbours' states, so its weight in the filled states and at the Fermi level can be too high.", "These states are calculated without spin–orbit coupling, which would split Bi 6p and Eu 4f.", "The remaining notes are on the crystal's structure and ground state.", "A real form can lie above another if it is made at high pressure or temperature. DFT can also misrank two forms, as r²SCAN puts rutile above anatase, and hcp Co above bcc.", "r²SCAN can make the volume of a compound of divalent Eu 5% too small."], "caution": "The crystal's structure or ground state is in some doubt; see the notes after the results.", "structure": {"cell": {"a": 4.874, "c": 8.095}, "sites": [["Eu", "2a", 0, 0, 0], ["Ag", "2c", "1/3", "2/3", 0.25], ["Bi", "2d", "1/3", "2/3", 0.75]], "relaxed_in": "r²SCAN+rVV10", "starting_structure": "a measured one from the Crystallography Open Database"}, "values": {"filled_shells": {"Eu 5d": {"electrons_per_atom": 1.5, "centre_eV": null, "lower_mark_eV": null, "upper_mark_eV": -0.9}, "Eu 4f": {"electrons_per_atom": 6.9, "centre_eV": -0.34, "lower_mark_eV": -0.4, "upper_mark_eV": -0.3}, "Ag 4d": {"electrons_per_atom": 9.8, "centre_eV": -5.34, "lower_mark_eV": -5.8, "upper_mark_eV": -4.5}, "Bi 6s": {"electrons_per_atom": 1.6, "centre_eV": -11.36, "lower_mark_eV": -11.6, "upper_mark_eV": -8.7}, "Bi 6p": {"electrons_per_atom": 3.8, "centre_eV": -2.63, "lower_mark_eV": -5.5, "upper_mark_eV": -1.2}}, "states_at_the_fermi_level_per_eV_per_atom": 0.16, "mean_states_per_eV_per_atom_in_ranges_from_the_fermi_level": {"−1.5 to 0 eV": 1.86, "−0.3 to 0 eV": null, "0 to 0.3 eV": 0.13, "0 to 1.5 eV": 0.41}, "shares_at_the_fermi_level_percent": {"Eu 4f": 49, "Eu 5d": 28, "Bi 6p": 14, "Ag 4d": 2, "Bi 6s": 1, "the rest": 6}, "states_at_the_fermi_level_per_eV_per_atom_of_its_element": {"Eu 5d": 0.13, "Eu 4f": 0.24, "Ag 4d": 0.011, "Bi 6s": 0.004, "Bi 6p": 0.067}}, "ground_state": {"method": "r²SCAN+rVV10", "program": "our DFT code", "energy_above_hull_meV_per_atom": 16, "magnetic_order": "ferromagnetic"}, "notes_on_the_results": {"notes": ["Part of Eu 5d lies far down, among the s bands, which pull its lower mark down to −9.8 eV, and can pull its centre too, which comes out at −3.22 eV, so neither is given as a value.", "No value is given for the mean density of states from −0.3 to 0 eV, since the k-mesh may be too coarse for it.", "Within 1.5 eV of the Fermi level the density of states, per eV and atom and averaged over about 0.1 eV, is highest (10.68) at −0.35 eV. It stays above half of that from −0.42 to −0.23 eV. Within 1.5 eV of the Fermi level it is lowest (0.077) at −0.65 eV.", "The remaining notes are on the crystal's structure and ground state.", "The crystal lies 16 meV per atom above another structure of this formula, one built by analogy with a form of CaAgBi, in space group P6_3mc.", "r²SCAN puts europium's filled 4f states too high, which often closes a gap, and then makes its magnetic order unreliable. In that functional the crystal's electrons nearly fill whole bands, so the real one may well be a semiconductor.", "r²SCAN+rVV10 can choose the wrong magnetic order in a metal."]}, "run_times": {"this_property": ["Our DFT code, r²SCAN+rVV10 single point with density of states (6 atoms, 405 k-points, 2,048-point k-mesh for the density of states, spin-polarised): 30 s on 16 vCPUs (AMD EPYC)."]}}